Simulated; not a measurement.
{"title": "F• taking H from (*Ge)(*GeH)₂GeH, on Ge(110), with one H on each top Ge atom", "sort": "abstraction by a radical", "process": "chemical etching, by neutral molecules or atoms in a vacuum, with no ions, light or solvent", "equation": "(*Ge)(*GeH)₂GeH + F(g) → (*Ge)(*GeH)₂Ge• + HF(g)", "notation": "A star marks an atom that is bound to the rest of the solid, a dot a dangling bond, and (g) one molecule or atom in the gas.", "surface": "Ge(110), with one H on each top Ge atom.", "molecules": ["F, fluorine atom"], "series": [{"series": "A radical takes an atom from the surface (the surface: Ge(110), with one H on each top Ge atom; the site: 1; the bond: to H; the atom's end groups: H; the atom's bonds to the solid: 3)", "what_changes": "the etchant", "here": "F"}, {"series": "A radical takes an atom from the surface (the etchant: F; the atom's end groups: H; the atom's bonds to the solid: 3; the kind of bond: an end group's)", "what_changes": "the surface and its site", "here": "Ge(110), with one H on each top Ge atom; site 1; (*Ge)(*GeH)₂GeH; bond to H"}], "method": {"slab": "The slab was cut from the bulk crystal, with 5 atomic layers and an H-capped back. The lowest layer and its H are held. For this record DFT relaxed all but the 24 held atoms of the slab's 84 (Ge₆₀H₂₄), in a periodic cell of 12.00 by 11.31 Å at 90° (1.36 nm²) that is 25 Å high.", "dft": "Plane-wave PAW DFT, with a cutoff of 570 eV (around which the plane waves fade out), a 2×2 mesh of k-points shifted from Γ by 0.5 and 0.5 of a step, Gaussian smearing of 0.01 eV and a dipole correction. Each gas is one molecule in a box, at the same cutoff. Structures were converged on r²SCAN+rVV10's own forces, to 0.03 eV/Å unless a doubt says otherwise, by our optimiser, in which a learned potential only chooses the next point. Each energy is then a single point with a search for lower electronic states, magnetic ones included. The values in HSE06-D3(BJ), rev-vdW-DF2 and RPBE are such single points on r²SCAN+rVV10's structures, and not those methods' own minima or saddles. RPBE has no dispersion term, so can put a state that dispersion binds, as it does a large adsorbed molecule, far too high.", "search": "Paths were searched with the potential PET-MAD (PET-MAD-S 1.6, learned from r²SCAN without spin), with D3(BJ) added. From 1 choice of reacting atoms it relaxed 80 poses with the bonds half made, tried to climb from 3 of them to saddles, and drove the bonds from 10 other starts, and found 10 paths, repeats included. One of the lowest paths was then tried in DFT. A lower path, or another reaction altogether, may exist. Any barrier between the gas and the path's start wasn't searched for in DFT. Beside those counts, a second search from 24 new starts, with another learned potential, offered DFT one further path. The lowest product was also sought by a second search, from new starts.", "clusters": "A value “on a cluster” is the slab's in HSE06-D3(BJ), plus the named method's less HSE06-D3(BJ)'s on H18FGe8, which is cut from each structure around the reacting atoms, with H on its 12 cut bonds. A gas is its own cluster. Those runs are the DFT code's, all-electron and scalar-relativistic, with the functionals in x2c-TZVPPall with added diffuse functions, and with no counterpoise correction. Whatever the cluster leaves out, such as most of a molecule's binding by dispersion, stays the hybrid's. As a test of the cut, the change from r²SCAN+rVV10 to HSE06-D3(BJ) in the reaction energy differs by 0.01 eV between cluster and slab, or 0% of that value.", "zero_point_terms": "They are harmonic, from the vibrations of 8 atoms at and around the reacting bonds, with all the others held.", "warnings": "The optimiser's points go through the program's interface for dynamics, which can warn of a trajectory's energy whenever the search jumps to an unrelated structure. A real change of electronic state at a given structure shows against its single point, and is then listed as a doubt."}, "known_errors": ["For five abstractions of H from silanes and germane by H or Br atoms in the gas, whose measured activation energies are 0.03 to 0.22 eV, r²SCAN+rVV10 and HSE06-D3(BJ) gave no barrier, and CCSD(T) on r²SCAN+rVV10's paths was 67% too low, so all missed our mark.", "In a random 44 steps with a whole barrier, a harder search from another seed moved that by a mean 0.04 eV (3%), and lowered no highest saddle by over 0.05 eV, but in two it found only a barrier 0.3 or 0.5 eV (5 or 48%) higher. Of eight with a partial or stray path, it lowered one by 1.05 eV (75% of those barriers' mean). Of 11 with no barrier, it gave a saddle in one. ", "Energies are electronic ones, extrapolated to no smearing, with no zero-point, thermal or entropy terms and no spin–orbit coupling. They hold for this slab and coverage, and the slab's size wasn't varied for this case."], "doubts": ["Semilocal DFT spreads an unpaired electron too widely, which usually lowers a radical's barriers, and can remove them.", "Some of these results are doubtful; see the notes after them."], "reacting_bonds": {"mechanism_searched": "The radical takes H from Ge, and leaves with it.", "site_and_mechanism": "directly", "bonds_to_form": ["F85–H73"], "bonds_to_break": ["Ge49–H73"]}, "outcome": "No barrier was found along this path. DFT followed it downhill to the reacted state. It starts 0.71 eV below the reactants apart, with the gas's nearest atom 2.5 Å from one of the surface's. The step's largest rise is from the path's end to the products apart.", "values": [{"quantity": "barrier from the path's start to its end", "definition": "No saddle was found, in r²SCAN+rVV10. The other methods didn't test that.", "eV": {"r²SCAN+rVV10": 0.0}}, {"quantity": "largest rise", "definition": "Each method's own largest rise from one state to a later one, between the reactants and the products, among the states that it calculated. In r²SCAN+rVV10 it's from the path's end to the products apart.", "eV": {"r²SCAN+rVV10": 0.21, "HSE06-D3(BJ)": 0.19, "rev-vdW-DF2": 0.19, "RPBE": 0.04, "ωB97M-V on a cluster": 0.14}, "agreement": "The slab's 3 methods with dispersion span 0.02 eV, or 10% of r²SCAN+rVV10's value.", "zero_point_term_to_add_eV": {"r²SCAN+rVV10": -0.03}}, {"quantity": "reaction energy", "definition": "The energy of the products apart less that of the reactants apart. It's negative where the step releases energy. The surface after was relaxed from this path's end, and may not be in its lowest form.", "eV": {"r²SCAN+rVV10": -2.84, "HSE06-D3(BJ)": -2.8, "rev-vdW-DF2": -3.17, "RPBE": -3.03, "ωB97M-V on a cluster": -2.79}, "agreement": "The slab's 3 methods with dispersion agree on the sign, and span 0.37 eV, or 13% of r²SCAN+rVV10's value. RPBE, without dispersion, has the same sign as r²SCAN+rVV10.", "zero_point_term_to_add_eV": {"r²SCAN+rVV10": 0.05}}, {"quantity": "reaction energy before anything leaves", "definition": "The energy of the path's end less that of the reactants apart.", "eV": {"r²SCAN+rVV10": -3.05, "HSE06-D3(BJ)": -2.99, "rev-vdW-DF2": -3.35, "RPBE": -3.07, "ωB97M-V on a cluster": -2.93}, "agreement": "The slab's 3 methods with dispersion agree on the sign, and span 0.36 eV, or 12% of r²SCAN+rVV10's value. RPBE, without dispersion, has the same sign as r²SCAN+rVV10.", "zero_point_term_to_add_eV": {"r²SCAN+rVV10": 0.08}}, {"quantity": "desorption energy of what leaves", "definition": "The energy of the products apart less that of the path's end. It includes the surface's relaxation afterwards, and no barrier to it was searched for.", "eV": {"r²SCAN+rVV10": 0.21, "HSE06-D3(BJ)": 0.19, "rev-vdW-DF2": 0.19, "RPBE": 0.04, "ωB97M-V on a cluster": 0.14}, "agreement": "The slab's 3 methods with dispersion agree on the sign, and span 0.02 eV, or 10% of r²SCAN+rVV10's value. RPBE, without dispersion, has the same sign as r²SCAN+rVV10.", "zero_point_term_to_add_eV": {"r²SCAN+rVV10": -0.03}}], "notes": ["A separate search over sites and conformers found no product of this equation alone that lies more than 0.05 eV below this path's."], "states": {"about": "All of these are r²SCAN+rVV10's, unless a key names another method. An atom's number is its place in the cell, and a bonded neighbour is any atom within about 1.3 times the sum of the covalent radii, which at a saddle can be a mere contact. Energies count from the surface before the step, with any arriving gas far away. Stiff vibrations are the harmonic ones above 1300 cm⁻¹, of the atoms around the reacting bonds alone. Bader's charges are left out where their basins were doubtful, and on a slab with covalent bonds between like atoms, where their signs can mislead. Löwdin's are on another scale, and are too positive by the electrons that their orbitals miss, as their mean shows. Atoms' moments are Hirshfeld's. A slab's gap and edges are those of the whole thin slab at its k-points, surface states and underside included, so they aren't the material's own. Those points omit Γ, so they can overstate even the slab's gap, and serve only to compare states. Where a molecule has no bound empty level, its LUMO is a state of its box. The dipole is the whole cell's, and is positive where its positive end is on top.", "in_order": [{"state": "the surface before the step", "is": "a minimum", "lengths_Å": {"Ge49–H73": 1.54}, "stiff_vibrations_per_cm": [2038, 2040, 2044], "bonded_neighbours_Å": {"Ge49": "H73 1.54, Ge57 2.43, Ge55 2.43, Ge45 2.44", "H73": "Ge49 1.54"}, "loewdin_charges_e": {"Ge49": 0.09, "H73": -0.02, "mean of all atoms": 0.03}, "gap_eV": {"r²SCAN+rVV10": 2.13, "HSE06-D3(BJ)": 2.48}, "band_edges_from_the_vacuum_eV": {"r²SCAN+rVV10": {"highest_filled": -4.97, "lowest_empty": -2.84}, "HSE06-D3(BJ)": {"highest_filled": -5.13, "lowest_empty": -2.65}}, "dipole_e_Å": 0.01}, {"state": "the arriving gas", "is": "an atom of F", "bonded_neighbours_Å": {"F85": "none"}, "loewdin_charges_e": {"F85": 0.0, "mean of all atoms": 0.0}, "moments_muB": {"molecule": 1.0, "F85": 1.0}}, {"state": "the path's start", "is": "no minimum, but the point from which DFT's free relaxation began, as the potential's search placed it", "energy_eV": -0.71, "lengths_Å": {"F85–H73": 2.48, "Ge49–H73": 1.54}}, {"state": "the path's end", "is": "a minimum", "energy_eV": -3.05, "lengths_Å": {"F85–H73": 0.94, "Ge49–H73": 2.43}, "stiff_vibrations_per_cm": [2046, 2049, 3637], "bonded_neighbours_Å": {"Ge49": "Ge57 2.43, Ge55 2.43, Ge45 2.43", "H73": "F85 0.94", "F85": "H73 0.94"}, "loewdin_charges_e": {"Ge49": -0.03, "H73": 0.45, "F85": -0.46, "mean of all atoms": 0.03}, "moments_muB": {"cell": 1.0, "Ge49": 0.44}, "gap_eV": {"r²SCAN+rVV10": 0.68, "HSE06-D3(BJ)": 0.98}, "dipole_e_Å": -0.29}, {"state": "the surface after the step", "is": "a minimum", "stiff_vibrations_per_cm": [2040, 2043], "bonded_neighbours_Å": {"Ge49": "Ge57 2.43, Ge55 2.43, Ge45 2.44"}, "loewdin_charges_e": {"Ge49": 0.01, "mean of all atoms": 0.03}, "moments_muB": {"cell": 1.0, "Ge49": 0.53}, "gap_eV": {"r²SCAN+rVV10": 0.83, "HSE06-D3(BJ)": 1.16}, "band_edges_from_the_vacuum_eV": {"r²SCAN+rVV10": {"highest_filled": -4.86, "lowest_empty": -4.03}, "HSE06-D3(BJ)": {"highest_filled": -5.02, "lowest_empty": -3.86}}, "dipole_e_Å": -0.02}, {"state": "the leaving gas", "is": "a molecule of HF", "lengths_Å": {"F85–H73": 0.92}, "stiff_vibrations_per_cm": [4092], "bonded_neighbours_Å": {"H73": "F85 0.92", "F85": "H73 0.92"}, "loewdin_charges_e": {"H73": 0.53, "F85": -0.46, "mean of all atoms": 0.04}, "homo_lumo_gap_eV": {"r²SCAN+rVV10": 9.74, "HSE06-D3(BJ)": 10.74}}]}, "structures": {"about": "Positions in Å of the reacting groups and the atoms that hold them, with the vacuum along +z. The minima and saddles are r²SCAN+rVV10's. The slab is periodic in its plane, so two bonded atoms may be printed a cell apart.", "the path's start": "Ge45 6.00 0.02 13.28; Ge49 5.99 1.43 15.29; Ge55 4.00 2.82 15.22; Ge57 7.99 2.82 15.22; H73 5.97 0.61 16.59; F85 5.65 0.55 19.04", "the path's end": "Ge45 6.00 0.00 13.23; Ge49 6.00 1.45 15.18; Ge55 3.99 2.82 15.20; Ge57 8.00 2.82 15.20; H73 6.00 -0.05 17.08; F85 6.00 -0.68 17.78"}, "notes_on_the_results": {"doubts": ["Off the path, the search met a minimum at -2.59 eV in r²SCAN+rVV10, in which bonds have already changed (Ge56–F85 formed). So there may be an easier way, and no value counts from it."]}, "run_times": ["search for the step's paths with the learned potential PET-MAD and D3(BJ) (85 atoms): 262 s on 16 vCPUs (Intel Xeon).", "starts for a second search with the learned potential PET-MAD and D3(BJ) (85 atoms): 119 s on 8 vCPUs (Intel Xeon).", "searches for saddles and their ends with a learned potential, and not DFT (85 atoms): 8 s on one shared H100.", "single points on a second search's paths with the learned potential PET-MAD and D3(BJ) (85 atoms): 58 s on 4 vCPUs (Intel Xeon).", "r²SCAN+rVV10 relaxation, with the learned potential PET-MAD choosing the steps, 5 runs (83 to 85 atoms): 103 to 819 s each on 16 vCPUs (AMD EPYC, Intel Xeon).", "r²SCAN+rVV10 single point, with a search for lower electronic states, 7 runs (83 to 85 atoms): 114 to 1,119 s each on 16 vCPUs (AMD EPYC, Intel Xeon, Intel Xeon 6975P-C, Intel Xeon Platinum 8259CL).", "r²SCAN+rVV10 relaxation of a molecule in the DFT code, with the learned potential PET-MAD choosing the steps, 2 runs (1 to 2 atoms): 16 to 19 s each on 8 vCPUs (AMD EPYC).", "r²SCAN+rVV10 single point of a molecule in the DFT code, with a search for lower electronic states, 2 runs (1 to 2 atoms): 22 to 23 s each on 8 vCPUs (AMD EPYC, AMD EPYC 9755).", "r²SCAN+rVV10 search for saddles and their ends in the DFT code, with the learned potential PET-MAD choosing the steps (85 atoms): 2,361 s on 16 vCPUs (Intel Xeon).", "search for the lowest product with the learned potential PET-MAD and D3(BJ) (85 atoms): 79 s on 16 vCPUs (AMD EPYC).", "first guesses at the step's saddles with the learned potential PET-MAD and D3(BJ) (85 atoms): 224 s on 16 vCPUs (AMD EPYC).", "relaxations with a learned potential, and not DFT (83 atoms): 4 s on one shared H100.", "checks of the proposed structures with the learned potential PET-MAD and D3(BJ) (85 atoms): 29 s on 8 vCPUs (AMD EPYC).", "rev-vdW-DF2 single point of a molecule in the DFT code, with a search for lower electronic states, 2 runs (1 to 2 atoms): 14 to 17 s each on 8 vCPUs (AMD EPYC, Intel Xeon).", "RPBE single point of a molecule in the DFT code, with a search for lower electronic states, 2 runs (1 to 2 atoms): 7 to 8 s each on 8 vCPUs (AMD EPYC).", "HSE06-D3(BJ) single point of a molecule in the DFT code, with a search for lower electronic states, 2 runs (1 to 2 atoms): 10 to 13 s each on 8 vCPUs (AMD EPYC).", "rev-vdW-DF2 single point, with a search for lower electronic states (84 atoms): 141 s on 16 vCPUs (Intel Xeon).", "RPBE single point, with a search for lower electronic states (84 atoms): 155 s on 16 vCPUs (Intel Xeon).", "HSE06-D3(BJ) single point, with a search for lower electronic states (84 atoms): 24 s on one H100.", "rev-vdW-DF2 single points on 3 structures in the DFT code, with a search for lower electronic states (85 atoms): 509 s on 16 vCPUs (Intel Xeon).", "RPBE single points on 3 structures in the DFT code, with a search for lower electronic states (85 atoms): 416 s on 16 vCPUs (AMD EPYC).", "HSE06-D3(BJ) single points on 3 structures in the DFT code, with a search for lower electronic states (85 atoms): 80 s on one H100.", "r²SCAN+rVV10 force constants by finite differences in the DFT code, 4 runs (83 to 85 atoms): 522 to 3,448 s each on 16 vCPUs (AMD EPYC, Intel Xeon).", "r²SCAN+rVV10 force constants by finite differences in the DFT code, 2 runs (1 to 2 atoms): 24 to 96 s each on 8 vCPUs (AMD EPYC, Intel Xeon).", "single points of a molecule or a capped cluster in HSE06-D3(BJ), ωB97M-V, r²SCAN+rVV10, in a triple-zeta basis, in the DFT code, 5 runs (1 to 27 atoms): 3 to 151 s each on 8 vCPUs (AMD EPYC, AMD EPYC 9755, Intel Xeon)."]}